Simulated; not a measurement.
{"formula": "SrCu2Si", "space_group": "Cmcm", "property": "electric field gradients and quadrupole couplings", "method": {"name": "r²SCAN", "program": "dft", "known_error": "In our tests on 74 crystals, 83 quadrupole couplings of various elements lay typically 10% from the measured ones, and within 25% four times in five, though small ones can be far off."}, "notes": ["The gradients are for atoms at rest. Vzz is the tensor's principal value of largest size. A coupling is the size of eQVzz/h, for the isotope's tabulated quadrupole moment Q (Stone, IAEA, INDC(NDS)-0833, 2021). A site's number counts its element's sites in the structure's order."], "caution": "Some of these results are doubtful; see the notes after them.", "values": {"sites": {"Sr": {"Vzz_1e21_V_per_m2": -2.77, "asymmetry": 0.26, "isotope": "87Sr", "quadrupole_coupling_size_MHz": 20.4, "highest_NQR_line_MHz": 3.38}, "Cu1": {"Vzz_1e21_V_per_m2": 6.42, "asymmetry": 0.57, "Vzz_axis": "along a", "isotope": "63Cu", "quadrupole_coupling_size_MHz": 34.1, "highest_NQR_line_MHz": 18.0}, "Cu2": {"Vzz_1e21_V_per_m2": 0.77, "asymmetry": 0.18, "Vzz_axis": "along b", "isotope": "63Cu", "quadrupole_coupling_size_MHz": 4.1, "highest_NQR_line_MHz": 2.06}, "Si": {"Vzz_1e21_V_per_m2": 0.61, "asymmetry": 0.4}}}, "structure": {"cell": {"a": 4.209, "b": 17.297, "c": 4.183}, "sites": [["Sr", "4c", 0, 0.1061, 0.25], ["Cu", "4c", 0, 0.459, 0.25], ["Cu", "4c", 0, 0.7508, 0.25], ["Si", "4c", 0, 0.3192, 0.25]], "relaxed_in": "r²SCAN", "starting_structure": "a calculated one, made by putting other elements into a structure from the Materials Project or the Crystallography Open Database and relaxing it with the learned potential PET-OMat"}, "ground_state": {"method": "r²SCAN", "program": "dft", "energy_above_hull_meV_per_atom": 81, "magnetic_order": "none"}, "notes_on_the_results": {"notes": ["By Löwdin's projections, Cu1's d orbitals hold 9.76 electrons, and dxy + dx²−y² − (dxz + dyz)/2 − dz² is −0.03, with z along the axis of Vzz; Cu2's d orbitals hold 9.68 electrons, and dxy + dx²−y² − (dxz + dyz)/2 − dz² is −0.01, with z along the axis of Vzz. These counts move charge from anions to cations, so they compare only between sites with like neighbours, and to about 0.03 electron. A positive imbalance makes Vzz more positive, but uneven p orbitals, which aren't counted, often outweigh it.", "At Sr and Si, a coarser mesh of k-points may change the gradient by up to a quarter, or by 0.04 × 10²¹ V/m² where it is small.", "The remaining notes are on the crystal's structure and ground state.", "Another structure of this formula, one from Alexandria in space group P6_3/mmc, lies 77 meV per atom below the crystal."]}, "run_times": {"this_property": ["r²SCAN single point with electric field gradients, 2 runs (8 atoms): 5 s (1,200 k-points) and 18 s (2,700 k-points) on 16 vCPUs.", "r²SCAN single point (8 atoms, 576 k-points): 48 s on 4 vCPUs (Intel Xeon).", "Together these used 9.3 vCPU-minutes."]}}